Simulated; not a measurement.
{"formula": "Rh4Ir5", "space_group": "I4/mmm", "property": "orbital make-up of the electronic states", "method": {"name": "r²SCAN, with Löwdin's projections of the states", "program": "our DFT code", "known_error": "In our tests on 61 crystals, our DFT code and VASP agreed within 0.05 eV on a centre and 1 point on a share nine times in ten, but another choice of orbitals often changes a share by 10 to 60% of itself, and typically moves a centre by 0.1 eV, or by 0.3 for an early metal's d and 0.7 for a metal's p."}, "notes": ["Our DFT code projects the states on free atoms' orbitals, made orthogonal by Löwdin's method, and our own script averages over energy, so counts and shares are approximate.", "A shell's centre is the mean energy of the middle 80% of its filled states, over all its element's atoms, and its marks are the means around their 10% and 90% points. Its count includes its share of the bonds, so a formally empty shell has one too.", "Energies are from the Fermi level, and states are counted down to −12 eV. A shell may have gaps between its marks, so its centre is a mean and needn't be a level. Weight in a distant band can pull a mark far out, and the centre too.", "Densities of states are of both spins, and are converged to about 5%, except beside narrow peaks and in dips. Those at the Fermi level are averaged over about 0.1 eV, so beside a steep edge they take in its tail.", "The rest of the states lies in shells that aren't named, such as most elements' outer s, or in no orbital, as between the atoms. Most metals' empty p shells aren't projected on, so their neighbours' counts and shares take in part of that weight.", "These states are calculated without spin–orbit coupling, which would split Ir 5d."], "structure": {"cell": {"a": 8.108, "c": 3.826}, "sites": [["Rh", "8h", 0.3338, 0.3338, 0], ["Ir", "2a", 0, 0, 0], ["Ir", "8i", 0.335, 0, 0]], "relaxed_in": "r²SCAN", "starting_structure": "a calculated one from the Open Quantum Materials Database"}, "values": {"filled_shells": {"Rh 4d": {"electrons_per_atom": 8.2, "centre_eV": -3.35, "lower_mark_eV": -6.2, "upper_mark_eV": -0.9}, "Ir 5d": {"electrons_per_atom": 7.8, "centre_eV": -3.87, "lower_mark_eV": -6.6, "upper_mark_eV": -0.9}}, "states_at_the_fermi_level_per_eV_per_atom": 0.94, "mean_states_per_eV_per_atom_in_ranges_from_the_fermi_level": {"−1.5 to 0 eV": 1.0, "−0.3 to 0 eV": 0.86, "0 to 0.3 eV": 1.12, "0 to 1.5 eV": 1.09}, "shares_at_the_fermi_level_percent": {"Ir 5d": 56, "Rh 4d": 40, "the rest": 5}, "states_at_the_fermi_level_per_eV_per_atom_of_its_element": {"Rh 4d": 0.84, "Ir 5d": 0.94}}, "ground_state": {"method": "r²SCAN", "program": "our DFT code", "energy_above_hull_meV_per_atom": 0, "magnetic_order": "none"}, "notes_on_the_results": {"notes": ["Within 1.5 eV of the Fermi level the density of states, per eV and atom and averaged over about 0.1 eV, is highest (1.66) at +0.60 eV. It stays above half of that from −0.23 to +1.08 eV. Within 1.5 eV of the Fermi level it is lowest (0.27) at the upper end of that range."]}, "run_times": {"this_property": ["Our DFT code, r²SCAN single point with density of states (9 atoms, 10×10×10 k-mesh, 19×19×19 k-mesh for the density of states): 34 s on 16 vCPUs (AMD EPYC)."]}}